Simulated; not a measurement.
{"material": "amorphous SiO₂/largely crystalline HfO₂ with an oxide layer of 75% Sc and 25% Y", "family": "dipole layers between amorphous silica and largely crystalline hafnia", "design": {"dopant": "Y", "codopant": "Sc", "share": 75}, "added_cations_1e14_per_cm2": {"Sc": 5.44, "Y": 1.81}, "method": "Learned potentials made this structure. NEP89 quenched the two films, and PET-MAD relaxed them, and then, with every mass set to 25 u, melted the middle of the stack at 5000 K, held it at 3200 K for 4.5 ps, cooled it to 1400 K in 9 ps and then to 100 K, and relaxed it. r²SCAN at 500 eV (PAW, Γ point, dipole correction) then relaxed it for up to 12 steps, towards 0.12 eV/Å. Atoms tagged 0 stayed where the potentials put them, and those tagged 2 moved as one body. The undoped stacks' and crystalline oxides' values were calculated beforehand in the DFT code, with the same PAW files. A threshold shift is the vacuum step of a blank, which is the same stack with a layer of HfO₂, less this stack's.", "check_against_measurements": "This method missed its check: for six elements, differences between mean shifts were 0.32 V off, where 0.25 was allowed and predicting no change gives 0.44. That supports a large change's direction, and not its size. The other quantities are unchecked. Measured with Sc alone, in other stacks: −0.05 V for a whole film of its oxide, with fixed charge taken out (Adachi et al., ECS Transactions 11(4), 157, 2007). Measured with Y alone, in other stacks: −0.14 V for 0.1 nm of its oxide, and −0.22 V for 0.7 nm (Zheng et al., IEEE Transactions on Electron Devices, 2022).", "limits": "There is no silicon channel, gate metal or fixed charge, and the layer was put at the interface by hand. The potentials have no explicit long-range electrostatics. PET-MAD's energies favour large dipoles more than r²SCAN's do, so it probably exaggerates differences between layers. The slab's free faces can set its gap. The melt's height is fixed by an assumed volume for each oxide, which the added thickness mostly repeats.", "note": "This is one small glass. Its step scatters from glass to glass by 0.6 to 1.2 V, depending on the layer, so only the mean of many is a prediction. A state's shares are as the DFT code divides it among the atoms, and another division would give other shares.", "zero_of_the_shifts": "The blank only adds HfO₂ to HfO₂, which should shift nothing, yet its vacuum step lies 0.26 ± 0.05 V from that of the stack with no layer, for an unknown cause. So the zero of these shifts is unsure by about that much, and those from the blank were mostly more negative than the measured ones. This layer's mean shift is negative from the blank and positive from the stack with no layer, so the calculation doesn't show which way it moves a threshold.", "threshold_shift_of_all_cells_V": {"mean": -0.136, "standard_error": 0.066, "cells": 128, "mean_from_the_stack_with_no_layer": 0.129}, "r2SCAN": {"vacuum_step_hafnia_less_silica_eV": -2.028, "slab_gap_eV": 3.773, "highest_filled_state_shares": {"O": 0.95, "Si": 0.03, "Hf": 0.0, "Sc": 0.02, "Y": 0.0}, "lowest_empty_state_shares": {"O": 0.4, "Si": 0.0, "Hf": 0.6, "Sc": 0.0, "Y": 0.0}, "threshold_shift_V": 1.002, "largest_force_left_eV_per_angstrom": 0.255, "dopants": {"Sc": {"effective_coordination_number": 4.95, "oxygen_bond_angstrom": 2.063, "share_of_its_oxygens_on_Si": 0.33, "share_of_its_oxygens_on_Hf": 0.52}, "Y": {"effective_coordination_number": 5.45, "oxygen_bond_angstrom": 2.289, "share_of_its_oxygens_on_Si": 0.09, "share_of_its_oxygens_on_Hf": 0.73}}, "Si_O_Si_bridges": 45, "oxygens_on_one_Si": 6, "O_O_bonds": 0}, "structure_from_the_learned_potentials": {"cell_angstrom": [10.5, 10.5, 29.0], "elements": "O Si O Si O O O O O O Si O Si O O O O Si O Si O O O Si O O Si O O O O Si Si Si O O Si O Si O O O O O O O Si Si Si O Si O Si Si O Si O O O O Si O Si Si O O O O O O Si O O Hf O O O O O O O Hf O O Hf O O Hf Hf Hf Hf O O O O O Hf O O O O O Hf O Hf Hf Hf O Hf O Hf Hf O O O Hf O Hf Hf O O O O Hf O O O O O O Hf O O Hf O O Hf O O Hf Hf O O O O Sc Sc O O O O O Sc Sc Sc O Y O Y O O O O Sc", "tags": "10001100010110110101101110011001111100011100111000100111100001000000010011211212221112221112221121211221212112211211211221221222211222112112221111111111111111111111", "positions_angstrom": [[1.095, 3.315, 10.345], [8.499, 0.38, 6.544], [6.005, 5.307, 8.136], [9.253, 5.872, 7.079], [4.512, 2.218, 19.311], [6.939, 3.94, 10.081], [2.183, 1.842, 8.325], [8.112, 10.235, 7.987], [0.698, 2.908, 6.404], [6.394, 9.151, 9.727], [9.8, 2.844, 7.251], [9.885, 6.248, 11.01], [1.007, 1.958, 9.43], [5.594, 0.103, 7.518], [5.902, 3.577, 15.749], [8.481, 0.301, 11.435], [1.512, 9.627, 7.993], [6.301, 7.964, 10.854], [10.091, 1.973, 8.588], [9.055, 7.202, 9.966], [4.343, 3.992, 9.867], [7.318, 10.379, 5.532], [6.673, 1.145, 9.748], [3.944, 4.49, 11.356], [6.188, 8.177, 12.479], [7.854, 5.862, 6.246], [1.434, 7.113, 6.23], [0.326, 9.91, 12.359], [2.646, 8.26, 9.981], [1.994, 0.681, 5.964], [9.397, 4.352, 7.618], [9.437, 9.511, 11.641], [1.361, 0.588, 12.045], [1.289, 3.398, 11.966], [9.484, 6.275, 13.901], [4.954, 7.181, 10.437], [5.011, 2.874, 6.329], [5.503, 6.865, 6.029], [4.252, 7.87, 6.036], [7.531, 6.992, 10.472], [9.585, 8.722, 10.206], [1.231, 0.725, 10.419], [9.069, 6.907, 8.342], [4.816, 9.271, 5.321], [5.812, 0.241, 12.098], [3.057, 5.844, 11.282], [6.932, 3.928, 11.7], [2.5, 8.381, 8.385], [2.096, 2.129, 6.72], [8.59, 2.023, 6.522], [3.485, 7.414, 11.084], [5.71, 4.23, 5.748], [5.738, 3.947, 9.012], [9.601, 5.518, 12.454], [8.162, 4.748, 12.307], [7.004, 0.973, 11.35], [0.403, 4.554, 12.628], [1.685, 7.072, 7.849], [0.053, 6.23, 6.111], [9.991, 10.393, 6.238], [1.025, 9.971, 6.463], [5.386, 4.399, 12.213], [6.66, 10.376, 8.699], [6.28, 5.552, 6.535], [3.852, 8.416, 7.503], [5.303, 1.534, 5.447], [3.381, 3.003, 6.295], [5.571, 2.79, 7.874], [1.128, 8.597, 5.635], [0.828, 2.018, 12.652], [5.718, 0.02, 5.894], [2.946, 6.941, 5.544], [1.723, 2.261, 18.73], [6.166, 0.943, 19.362], [6.399, 9.132, 21.86], [0.976, 4.907, 16.318], [9.858, 5.366, 18.139], [6.397, 3.885, 21.861], [4.848, 1.366, 14.571], [8.15, 3.559, 23.672], [8.149, 8.81, 23.672], [4.647, 4.999, 22.154], [3.404, 3.686, 16.204], [8.101, 0.289, 19.901], [1.178, 8.926, 18.017], [9.898, 9.133, 21.856], [1.156, 1.117, 23.619], [8.148, 10.248, 22.146], [8.182, 4.085, 18.254], [2.982, 0.877, 19.463], [8.322, 8.737, 17.226], [9.901, 1.158, 21.665], [4.65, 1.117, 23.619], [2.896, 3.886, 21.862], [4.656, 10.307, 20.098], [1.175, 7.691, 19.571], [4.65, 10.247, 22.147], [4.451, 7.713, 19.184], [1.146, 3.557, 23.679], [10.233, 7.784, 17.112], [6.505, 5.326, 18.076], [6.398, 6.409, 21.67], [2.898, 7.663, 23.251], [8.168, 5.238, 20.042], [2.898, 2.41, 23.246], [4.532, 8.614, 17.131], [9.899, 2.412, 23.247], [2.862, 5.052, 18.191], [2.98, 6.473, 19.599], [1.144, 8.81, 23.673], [1.148, 4.997, 22.154], [9.854, 6.639, 19.642], [4.676, 8.889, 15.107], [2.901, 1.163, 21.659], [9.732, 2.818, 18.712], [1.016, 4.06, 18.258], [4.644, 3.557, 23.675], [6.343, 6.797, 19.449], [2.862, 5.665, 16.082], [9.902, 3.882, 21.86], [8.141, 1.12, 23.616], [1.102, 5.122, 20.026], [1.154, 6.369, 23.623], [1.147, 10.249, 22.146], [8.298, 7.794, 19.338], [2.903, 6.413, 21.667], [2.897, 9.137, 21.864], [9.898, 6.409, 21.669], [8.15, 6.369, 23.625], [1.142, 10.405, 19.971], [9.942, 0.974, 19.452], [6.397, 1.159, 21.66], [4.65, 8.806, 23.672], [6.399, 7.661, 23.251], [6.424, 8.156, 17.839], [4.753, 6.515, 16.405], [9.899, 7.665, 23.248], [4.698, 5.311, 20.029], [6.913, 2.489, 18.176], [6.396, 2.412, 23.244], [8.15, 4.999, 22.152], [4.649, 6.366, 23.629], [6.434, 6.268, 14.138], [5.668, 0.119, 17.579], [7.129, 2.4, 12.151], [7.721, 7.838, 14.017], [4.352, 3.332, 14.496], [8.048, 7.144, 16.015], [2.531, 7.604, 17.115], [2.941, 3.511, 12.225], [8.403, 4.46, 16.307], [9.958, 10.178, 17.924], [4.444, 10.182, 13.32], [4.689, 7.152, 13.921], [9.754, 5.959, 15.941], [3.504, 5.512, 14.239], [6.502, 1.226, 15.901], [3.533, 8.129, 12.524], [4.792, 3.85, 17.979], [8.817, 8.5, 12.679], [7.785, 9.876, 15.707], [2.806, 0.353, 12.623], [2.923, 10.026, 17.904], [6.621, 5.532, 15.904]]}, "structure_after_r2SCAN": {"cell_angstrom": [10.5, 10.5, 29.0], "elements": "O Si O Si O O O O O O Si O Si O O O O Si O Si O O O Si O O Si O O O O Si Si Si O O Si O Si O O O O O O O Si Si Si O Si O Si Si O Si O O O O Si O Si Si O O O O O O Si O O Hf O O O O O O O Hf O O Hf O O Hf Hf Hf Hf O O O O O Hf O O O O O Hf O Hf Hf Hf O Hf O Hf Hf O O O Hf O Hf Hf O O O O Hf O O O O O O Hf O O Hf O O Hf O O Hf Hf O O O O Sc Sc O O O O O Sc Sc Sc O Y O Y O O O O Sc", "tags": "10001100010110110101101110011001111100011100111000100111100001000000010011211212221112221112221121211221212112211211211221221222211222112112221111111111111111111111", "positions_angstrom": [[1.112, 3.197, 10.348], [8.499, 0.38, 6.544], [6.005, 5.307, 8.136], [9.253, 5.872, 7.079], [4.504, 1.752, 18.749], [6.979, 3.876, 10.014], [2.183, 1.842, 8.325], [8.112, 10.235, 7.987], [0.698, 2.908, 6.404], [6.315, 9.042, 9.581], [9.8, 2.844, 7.251], [10.008, 6.144, 10.867], [0.992, 1.886, 9.395], [5.594, 0.103, 7.518], [5.92, 3.184, 15.162], [8.848, 0.371, 11.361], [1.512, 9.627, 7.993], [6.295, 7.88, 10.714], [10.091, 1.973, 8.588], [9.136, 7.178, 9.943], [4.336, 3.947, 9.813], [7.318, 10.379, 5.532], [6.673, 0.955, 9.968], [3.952, 4.422, 11.297], [6.09, 8.255, 12.29], [7.854, 5.862, 6.246], [1.434, 7.113, 6.23], [0.613, 9.696, 12.314], [2.685, 8.23, 9.963], [1.994, 0.681, 5.964], [9.397, 4.352, 7.618], [9.665, 9.472, 11.59], [1.588, 0.394, 11.859], [1.344, 3.208, 11.944], [9.638, 6.27, 13.667], [4.975, 6.992, 10.375], [5.011, 2.874, 6.329], [5.503, 6.865, 6.029], [4.252, 7.87, 6.036], [7.616, 6.995, 10.488], [9.742, 8.666, 10.166], [1.134, 0.595, 10.312], [9.069, 6.907, 8.342], [4.816, 9.271, 5.321], [6.48, 0.22, 12.723], [3.004, 5.727, 11.144], [7.01, 3.89, 11.622], [2.5, 8.381, 8.385], [2.096, 2.129, 6.72], [8.59, 2.023, 6.522], [3.488, 7.279, 10.986], [5.71, 4.23, 5.748], [5.738, 3.947, 9.012], [9.706, 5.422, 12.297], [8.226, 4.754, 12.169], [7.315, 0.901, 11.503], [0.402, 4.335, 12.575], [1.685, 7.072, 7.849], [0.053, 6.23, 6.111], [9.991, 10.393, 6.238], [1.025, 9.971, 6.463], [5.419, 4.24, 12.117], [6.66, 10.376, 8.699], [6.28, 5.552, 6.535], [3.852, 8.416, 7.503], [5.303, 1.534, 5.447], [3.381, 3.003, 6.295], [5.571, 2.79, 7.874], [1.128, 8.597, 5.635], [1.097, 1.776, 12.636], [5.718, 0.02, 5.894], [2.946, 6.941, 5.544], [1.576, 1.694, 18.293], [6.202, 0.479, 18.765], [6.423, 8.564, 21.268], [0.996, 4.508, 15.809], [9.869, 4.801, 17.604], [6.42, 3.317, 21.27], [4.573, 0.957, 14.348], [8.173, 2.991, 23.08], [8.173, 8.242, 23.081], [4.671, 4.431, 21.563], [3.392, 3.306, 15.667], [8.145, -0.203, 19.232], [1.226, 8.461, 17.683], [9.921, 8.565, 21.265], [1.179, 0.549, 23.028], [8.171, 9.68, 21.555], [8.168, 3.609, 17.648], [3.021, 0.427, 18.934], [8.342, 8.329, 16.969], [9.925, 0.59, 21.074], [4.673, 0.549, 23.027], [2.919, 3.318, 21.27], [4.69, 9.815, 19.5], [1.217, 7.188, 19.227], [4.673, 9.679, 21.556], [4.49, 7.206, 18.768], [1.17, 2.989, 23.088], [10.218, 7.227, 17.026], [6.514, 4.896, 17.477], [6.422, 5.841, 21.078], [2.921, 7.095, 22.66], [8.171, 4.658, 19.464], [2.921, 1.842, 22.655], [4.588, 8.273, 16.785], [9.922, 1.844, 22.656], [2.873, 4.489, 17.683], [2.979, 5.973, 19.006], [1.167, 8.242, 23.082], [1.172, 4.43, 21.562], [9.91, 6.141, 19.046], [4.759, 8.672, 14.813], [2.924, 0.595, 21.068], [9.691, 2.293, 18.001], [1.006, 3.537, 17.684], [4.668, 2.989, 23.084], [6.345, 6.273, 18.953], [2.86, 5.265, 15.631], [9.925, 3.314, 21.269], [8.165, 0.552, 23.025], [1.094, 4.576, 19.444], [1.178, 5.802, 23.032], [1.17, 9.681, 21.555], [8.287, 7.259, 18.97], [2.926, 5.845, 21.076], [2.92, 8.569, 21.273], [9.921, 5.841, 21.078], [8.174, 5.801, 23.033], [1.184, 9.849, 19.416], [10.031, 0.543, 18.861], [6.42, 0.592, 21.069], [4.673, 8.239, 23.081], [6.423, 7.093, 22.66], [6.44, 7.814, 17.511], [4.768, 6.217, 15.888], [9.922, 7.097, 22.657], [4.734, 4.768, 19.443], [6.875, 2.047, 17.595], [6.42, 1.844, 22.653], [8.174, 4.431, 21.56], [4.672, 5.798, 23.037], [6.522, 6.179, 13.744], [5.683, -0.293, 17.014], [7.353, 2.415, 12.113], [7.737, 7.821, 13.874], [4.312, 2.868, 14.006], [8.076, 6.774, 15.75], [2.555, 7.06, 16.896], [3.005, 3.362, 12.127], [8.417, 4.081, 15.717], [10.058, 9.726, 17.382], [4.602, 9.841, 13.004], [4.713, 6.909, 13.743], [9.775, 5.597, 15.572], [3.447, 5.332, 13.804], [6.499, 0.765, 15.207], [3.516, 7.97, 12.429], [4.834, 3.373, 17.402], [8.858, 8.557, 12.58], [7.82, 9.389, 15.354], [3.152, 0.21, 12.025], [2.94, 9.578, 17.392], [6.666, 5.135, 15.358]]}, "run_times": ["melt and quench of 2 cells with the learned potential PET-MAD, 64 runs (164 atoms): 3,015 to 5,520 s each on 4 vCPUs (AMD EPYC, Intel Xeon).", "r²SCAN relaxation, 128 runs (164 atoms): 101 to 997 s each on 16 vCPUs (AMD EPYC, Intel Xeon).", "HSE06 single point, 4 runs (164 atoms): 421 to 898 s each on 16 vCPUs (AMD EPYC, Intel Xeon)."]}